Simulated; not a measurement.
{"formula": "K3NaFeCl6", "space_group": "C2/m", "property": "orbital make-up of the electronic states", "method": {"name": "r²SCAN+U+rVV10 (U = 2.5 eV on Fe), with Löwdin's projections of the states", "program": "our DFT code", "known_error": "In our tests on eleven compounds of Cr to Ni, VASP's U, which acts on other orbitals than our DFT code's, gave the d states 1 to 9 points more of the valence edge, in one made the lowest empty state another band's, and moved the d states' centre up by up to 0.4 eV and the anion's p down by up to 0.6 in the five where those were compared, while another choice of orbitals often changes a share by 10 to 60% of itself."}, "notes": ["Our DFT code projects the states on free atoms' orbitals, made orthogonal by Löwdin's method, and our own script averages over energy, so counts and shares are approximate.", "A shell's centre is the mean energy of the middle 80% of its filled states, over all its element's atoms, and its marks are the means around their 10% and 90% points. Its count includes its share of the bonds, so a formally empty shell has one too.", "Energies are from the valence-band top, and states are counted down to −12 eV, or −17 for K 3p and Cl 3p. A shell may have gaps between its marks, so its centre is a mean and needn't be a level. Weight in a distant band can pull a mark far out, and the centre too.", "The U lowers the filled states of the shell that it acts on and raises the empty ones, so these figures depend on its size.", "The shares of the highest filled and the lowest empty state are means over any states that are degenerate with them. Those within 0.3 eV can differ, since a flatter band nearby can outweigh that state.", "The rest of the states lies in shells that aren't named, such as most elements' outer s, or in no orbital, as between the atoms. Most metals' empty p shells aren't projected on, so their neighbours' counts and shares take in part of that weight.", "The remaining notes are on the crystal's structure and ground state.", "In our tests on five chlorides and bromides, the gap in r²SCAN with a U was up to 1.5 eV too narrow.", "r²SCAN+U+rVV10 can choose the wrong magnetic order, or give one to a crystal that really has none.", "With a U, an order of the d orbitals can distort a crystal far more than it really does."], "caution": "The crystal's structure or ground state is in some doubt; see the notes after the results.", "structure": {"cell": {"a": 8.601, "b": 12.633, "c": 6.71, "beta": 121.99}, "sites": [["K", "2a", 0, 0, 0], ["K", "4f", 0.25, 0.25, 0.5], ["Na", "2b", 0, 0.5, 0], ["Fe", "2d", 0, 0.5, 0.5], ["Cl", "4i", 0.2214, 0, 0.5359], ["Cl", "8j", 0.1387, 0.3608, 0.8123]], "relaxed_in": "r²SCAN+U+rVV10 (U = 2.5 eV on Fe)", "starting_structure": "a calculated one from the Materials Project"}, "values": {"filled_shells": {"K 3p": {"electrons_per_atom": 6.0, "centre_eV": -12.65, "lower_mark_eV": -12.7, "upper_mark_eV": -12.5}, "Fe 3d": {"electrons_per_atom": 6.2, "centre_eV": -3.42, "lower_mark_eV": -4.9, "upper_mark_eV": -0.2}, "Cl 3p": {"electrons_per_atom": 5.7, "centre_eV": -2.25, "lower_mark_eV": -3.5, "upper_mark_eV": -1.4}}, "shares_within_0.3_eV_of_the_valence_band_top_percent": {"Fe 3d": 86, "Cl 3p": 12, "the rest": 1}, "shares_within_0.3_eV_of_the_conduction_band_bottom_percent": {"Fe 3d": 92, "Cl 3p": 4, "the rest": 4}, "shares_of_the_highest_filled_state_percent": {"Fe 3d": 86, "Cl 3p": 13, "the rest": 1}, "shares_of_the_lowest_empty_state_percent": {"Fe 3d": 91, "Cl 3p": 4, "the rest": 5}}, "ground_state": {"method": "r²SCAN+U+rVV10", "program": "our DFT code", "energy_above_hull_meV_per_atom": 70, "magnetic_order": "antiferromagnetic"}, "notes_on_the_results": {"notes": ["The highest energy at which K 3p holds most of the states is −12.46 eV, and the next band begins 7.50 eV above that.", "The remaining notes are on the crystal's structure and ground state.", "The crystal's relaxation began in space group R-3m with 11 atoms in the primitive cell, and didn't keep that symmetry.", "The crystal lies 70 meV per atom above another structure of this formula, one from the Materials Project in space group C2/c.", "The electrons with a U may settle in several states, and this is the lowest that a search found in this cell."]}, "run_times": {"this_property": ["Our DFT code, r²SCAN+U+rVV10 single point with density of states (22 atoms, 48 k-points, 320-point k-mesh for the density of states, spin-polarised): 69 s on 16 vCPUs (AMD EPYC)."]}}